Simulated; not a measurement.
{"formula": "C18H14Cl2PdS2", "space_group": "P-1", "property": "band gap", "method": {"name": "HSE06, without phonons or spin–orbit coupling, but for the values that name the coupling", "program": "dft", "known_error": ""}, "notes": ["If this gap lies between the filled and the empty d levels of Pd, excitations within that shell can absorb light far below it.", "HSE06's band edges were sought on its k-mesh, at points where the ground state's bands lie at or near their edges, and where its own levels pointed to a narrower gap. So a place that symmetry doesn't fix is usually taken from those bands, and is only rough.", "Coordinates of k are in the reciprocal axes of the conventional cell."], "values": {"band_gap_eV": 3.37, "gap_type": "indirect, but nearly direct", "valence_top_at": "zone-boundary point k = (0.5, 0, 0)", "conduction_bottom_at": "zone-boundary point k = (0, 0.5, 0)", "least_direct_gap_eV": 3.39, "least_direct_gap_at": "near k = (−0.22, 0.25, 0.03)", "band_gap_with_spin_orbit_eV": 3.35}, "structure": {"cell": {"a": 9.773, "b": 10.174, "c": 10.493, "alpha": 76.73, "beta": 62.38, "gamma": 67.93}, "sites": [["Pd", "2i", 0.1588, 0.3529, 0.4862], ["C", "2i", 0.1258, 0.2447, 0.1065], ["C", "2i", 0.1527, 0.3131, 0.9702], ["C", "2i", 0.1576, 0.2923, 0.2008], ["C", "2i", 0.1945, 0.9402, 0.3458], ["C", "2i", 0.2059, 0.4315, 0.9304], ["C", "2i", 0.2033, 0.8747, 0.8541], ["C", "2i", 0.2195, 0.4057, 0.1571], ["C", "2i", 0.2402, 0.4782, 0.0233], ["C", "2i", 0.2425, 0.0444, 0.3647], ["C", "2i", 0.2738, 0.7898, 0.739], ["C", "2i", 0.2855, 0.8579, 0.9379], ["C", "2i", 0.2974, 0.8009, 0.3323], ["C", "2i", 0.3908, 0.0111, 0.372], ["C", "2i", 0.4267, 0.6899, 0.7063], ["C", "2i", 0.4398, 0.7598, 0.9056], ["C", "2i", 0.4456, 0.7666, 0.3392], ["C", "2i", 0.4898, 0.3224, 0.2116], ["C", "2i", 0.4926, 0.8713, 0.3585], ["H", "2i", 0.0771, 0.1566, 0.1408], ["H", "2i", 0.0771, 0.966, 0.3441], ["H", "2i", 0.0861, 0.9555, 0.8767], ["H", "2i", 0.1264, 0.2778, 0.8962], ["H", "2i", 0.219, 0.4879, 0.8266], ["H", "2i", 0.2117, 0.8014, 0.6721], ["H", "2i", 0.2312, 0.9217, 0.0292], ["H", "2i", 0.2584, 0.72, 0.3199], ["H", "2i", 0.283, 0.5695, 0.9932], ["H", "2i", 0.3911, 0.1562, 0.6368], ["H", "2i", 0.4256, 0.0929, 0.3887], ["H", "2i", 0.4828, 0.6253, 0.6153], ["H", "2i", 0.4756, 0.3425, 0.6676], ["H", "2i", 0.5029, 0.7496, 0.9708], ["S", "2i", 0.1007, 0.2199, 0.3834], ["S", "2i", 0.2889, 0.4501, 0.2654], ["Cl", "2i", 0.0377, 0.2366, 0.7081], ["Cl", "2i", 0.2194, 0.495, 0.585]], "relaxed_in": "r²SCAN+rVV10", "starting_structure": "a measured one from the Crystallography Open Database"}, "ground_state": {"method": "r²SCAN+rVV10", "program": "dft", "energy_above_hull_meV_per_atom": 158, "band_gap_eV": 2.24, "magnetic_order": "none"}, "notes_on_the_results": {"notes": ["The gap with spin–orbit coupling is HSE06's, less the 0.02 eV that the coupling takes from the gap in r²SCAN on this structure."]}, "run_times": {"this_property": ["HSE06 single point with band energies (74 atoms, 8 k-points, bands at 5 k-points): 43 s on 32 vCPUs (AMD EPYC).", "r²SCAN single point, 2 runs (74 atoms): 12 s (18 k-points) and 21 s (4×4×4 k-mesh) on 16 vCPUs (AMD EPYC).", "r²SCAN single point with band energies, 2 runs (74 atoms, 18 k-points): 26 s (bands at 44 k-points) and 28 s (bands at 68 k-points) on 16 vCPUs (AMD EPYC).", "r²SCAN+SOC single point with band energies (74 atoms, 18 k-points, with a search for the band edges over many further k-points): 45 s on 16 vCPUs (AMD EPYC).", "Together these used 58 vCPU-minutes.", "Of these, the runs added for a study of the band edges with spin–orbit coupling (methods run: r²SCAN, r²SCAN+SOC) used 35 vCPU-minutes.", "A calculation may also rest on runs that weren't added for it."]}}